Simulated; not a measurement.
{"formula": "SmRhIn2", "space_group": "Cmcm", "property": "orbital make-up of the electronic states", "method": {"name": "r²SCAN, with Löwdin's projections of the states", "program": "our DFT code", "known_error": "In our tests on 61 crystals, our DFT code and VASP agreed within 0.05 eV on a centre and 1 point on a share nine times in ten, but another choice of orbitals often changes a share by 10 to 60% of itself, and typically moves a centre by 0.1 eV, or by 0.3 for an early metal's d and 0.7 for a metal's p."}, "notes": ["Our DFT code projects the states on free atoms' orbitals, made orthogonal by Löwdin's method, and our own script averages over energy, so counts and shares are approximate.", "A shell's centre is the mean energy of the middle 80% of its filled states, over all its element's atoms, and its marks are the means around their 10% and 90% points. Its count includes its share of the bonds, so a formally empty shell has one too.", "Energies are from the Fermi level, and states are counted down to −12 eV, or −17 for Sm 5d, In 5s and In 5p. A shell may have gaps between its marks, so its centre is a mean and needn't be a level. Weight in a distant band can pull a mark far out, and the centre too.", "Densities of states are of both spins, and are converged to about 5%, except beside narrow peaks and in dips. Those at the Fermi level are averaged over about 0.1 eV, so beside a steep edge they take in its tail.", "The rest of the states lies in shells that aren't named, such as most elements' outer s, or in no orbital, as between the atoms. Most metals' empty p shells aren't projected on, so their neighbours' counts and shares take in part of that weight.", "The d shell of Sm is wide enough to take in part of the neighbours' states, so its weight in the filled states and at the Fermi level can be too high.", "These states are calculated without spin–orbit coupling, which would split In 5p.", "The remaining notes are on the crystal's structure and ground state.", "Sm is calculated as trivalent, with its 4f electrons held in the core, so their moment and levels are left out. Its PAW file is pslibrary's, regenerated with an added f projector that was set by agreement with VASP."], "values": {"filled_shells": {"Sm 5d": {"electrons_per_atom": 2.1, "centre_eV": -2.47, "lower_mark_eV": -6.1, "upper_mark_eV": -0.4}, "Rh 4d": {"electrons_per_atom": 8.5, "centre_eV": -2.3, "lower_mark_eV": -3.6, "upper_mark_eV": -1.1}, "In 5s": {"electrons_per_atom": 1.1, "centre_eV": -6.15, "lower_mark_eV": -8.1, "upper_mark_eV": -2.4}, "In 5p": {"electrons_per_atom": 2.1, "centre_eV": -2.87, "lower_mark_eV": -6.5, "upper_mark_eV": -0.6}}, "states_at_the_fermi_level_per_eV_per_atom": 0.53, "mean_states_per_eV_per_atom_in_ranges_from_the_fermi_level": {"−1.5 to 0 eV": 0.6, "−0.3 to 0 eV": 0.49, "0 to 0.3 eV": 0.58, "0 to 1.5 eV": 0.43}, "shares_at_the_fermi_level_percent": {"In 5p": 36, "Sm 5d": 34, "Rh 4d": 17, "In 5s": 5, "the rest": 8}, "states_at_the_fermi_level_per_eV_per_atom_of_its_element": {"Sm 5d": 0.73, "Rh 4d": 0.37, "In 5s": 0.052, "In 5p": 0.38}}, "structure": {"cell": {"a": 4.433, "b": 10.182, "c": 7.839}, "sites": [["Sm", "4c", 0, 0.0674, 0.25], ["Rh", "4c", 0, 0.7868, 0.25], ["In", "8f", 0, 0.3546, 0.051]], "relaxed_in": "r²SCAN", "starting_structure": "a measured one from the Crystallography Open Database"}, "ground_state": {"method": "r²SCAN", "program": "our DFT code", "energy_above_hull_meV_per_atom": 0, "magnetic_order_without_4f_moments": "none"}, "notes_on_the_results": {"notes": ["Within 1.5 eV of the Fermi level the density of states, per eV and atom and averaged over about 0.1 eV, is highest (0.82) at the upper end of that range. Within 1.5 eV of the Fermi level it is lowest (0.22) at +1.00 eV."]}, "run_times": {"this_property": ["Our DFT code, r²SCAN single point with density of states (8 atoms, 405 k-points, 2,304-point k-mesh for the density of states): 29 s on 16 vCPUs (AMD EPYC)."]}}